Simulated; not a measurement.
{"property": "binding of a point defect to a dislocation", "host": "AlAs", "host_structure": "zinc-blende", "dislocation": "30° Shockley partial", "burgers_vector": "1/6⟨112⟩, 2.32 Å long", "line": "⟨110⟩", "glide_plane": "{111}", "core": "As core", "form": "glide set, with its core atoms paired along the line", "defect": "interstitial Li", "series": ["Interstitials at the 30° Shockley partial (As core) in AlAs, by defect", "Interstitial Li at the dislocations of AlAs, by dislocation"], "definition": "The defect's energy in the perfect crystal less that at its best place found at the core, each over the same cell without it, so that a positive value means attraction. The defect is defined by the atoms added and removed, and may take any shape. The main value has the Fermi level at the middle of each method's own gap, and on each side the charge that HSE06 makes stable there, among those found. The cores' own bands keep their filling.", "cell": "A periodic cell of 576 atoms, 16.1 Å long along the line, has two straight dislocations of opposite sign, joined by a ribbon of intrinsic stacking fault. Each lies 19 Å from the nearest other, and the cell was strained to cancel its mean stress, except along the line. The two cores are chemically unlike, and can carry opposite charges, which shifts each one's electrostatic potential. One dislocation takes the defect.", "method": "Plane-wave PAW DFT in our DFT code, at 0 K, with no vibrations or spin–orbit coupling. Every run has a cutoff of 330 eV (the middle of its fade, and below the program's default for many elements), with our DFT code's larger frozen core for As, and Gaussian smearing of 0.01 eV. r²SCAN relaxed the structures, at its own lattice. The values in HSE06 and a dielectric-dependent r²SCAN hybrid (12.1% exact exchange, which is 1/ε∞ in r²SCAN) are single points on those. Each supercell's energy follows our DFT code's search for lower electronic states, magnetic ones included. The reference is a perfect supercell of 576 atoms with the same length along the line. Forces are under 0.02 eV/Å, at the k-point (¼, ¼, ¼). Charged cells have Kumagai and Oba's correction, with r²SCAN's static permittivity (a mean of 10.3), and the two cells are aligned by the potential at the atoms farthest from the cores. A charge counts only where our own test finds its carriers bound to the defect, and not spread through the cell or along a core. A carrier that only a hybrid's own relaxation would trap is missed.", "search": "At the core the learned potential PET-MAD made 96 relaxations, from unlike hollows and other places and from random leaps. At each charge of the main search another learned potential relaxed 76 starts. In 184 more in all, the interstitial had changed places with a near atom. DFT relaxed 22 structures: the lowest of those, and at other charges its own lowest, and some for their likeness to the crystal's best. The perfect crystal was searched likewise, with 6 in DFT.", "known_errors": "This kind of calculation missed its small check against measurements. In Si, r²SCAN binds neutral O 44% and neutral B 90% more strongly than measured, and neutral Au 53% more weakly, though measurements average over sites. A weaker check of sites, mostly against images of nitride alloys, passed with 9 of 10: in eight cases in GaN, AlN and diamond (four from one experiment) r²SCAN puts the solute on the observed side of the core, as its size alone would, and in GaN it picks the dislocation that gathers more Al, but not the one that gathers more Mg. Binding energies in other hosts, and the charge levels, are unchecked. In 15 repeats, a cell with 1.8 times the atoms changed r²SCAN's binding by 0.025 eV (3%) on average, and by up to 0.08 eV (20%) for a charged dopant in GaAs. In 5, a longer line changed it by 0.016 eV (1%) on average. In 29 random cases, two searches from different seeds, one twice as wide and neither with exchanges of atoms, gave main values within 0.05 eV in 25. For a vacancy and an interstitial in SiC they differed by 0.6 and 0.7 eV (19 and 66%). In 6 cases the energy at some charge differed by over 0.1 eV, so the other charges and the levels are less sure. On 67 bindings in 14 semiconductors, r²SCAN in VASP differed by 0.024 eV (2%) on average, and at most by 0.18 eV (43%), for Cu in InP. That leaves out five in which VASP ended in another spin state, and those in which it gave no value. In 58 tests of r²SCAN, PBEsol and RPBE on small cells, these settings gave forces within 0.5% of those at 600 eV with the default cores.", "doubts": ["A charged defect's binding here includes the electrostatic potential of a charged line, which depends on the distance to the other core, and in a real crystal on its screening."], "charge": {"at_the_core": -1, "in_the_perfect_crystal": 1}, "binding_energy_eV": {"r²SCAN": 0.81, "HSE06": 0.49, "dielectric-dependent r²SCAN hybrid": 0.73}, "agreement": "All find attraction. They span 0.32 eV, or 47% of their mean size.", "by_charge": {"+3": {"r²SCAN at the core": "changes the other dislocation's bonds, probably by passing carriers to it", "r²SCAN in the perfect crystal": "leaves holes in a band"}, "+1": {"r²SCAN at the core": "4 As + 6 Al at 2.49–3.02 Å, 0.0 μB", "r²SCAN in the perfect crystal": "4 As + 6 Al at 2.48–2.91 Å, 0.0 μB", "binding_eV": {"r²SCAN": -0.07, "HSE06": -0.07}}, "0": {"r²SCAN at the core": "4 As + 6 Al at 2.49–3.02 Å, 1.0 μB, and metastable, as freeing carriers to a band gains 0.11 eV", "r²SCAN in the perfect crystal": "leaves electrons in a band"}, "−1": {"r²SCAN at the core": "4 As + 4 Al at 2.57–3.15 Å, 0.0 μB", "r²SCAN in the perfect crystal": "leaves electrons in a band"}, "−2": {"r²SCAN at the core": "4 As + 4 Al at 2.52–3.12 Å, 1.0 μB, but not stable while the clean core is neutral, so the core itself may hold these carriers", "r²SCAN in the perfect crystal": "not calculated"}, "−3": {"r²SCAN at the core": "4 As + 4 Al at 2.50–3.11 Å, 0.0 μB, but not stable while the clean core is neutral, so the core itself may hold these carriers", "r²SCAN in the perfect crystal": "not calculated"}}, "charge_levels": {"about": "Transitions between the charges that count, in eV above the perfect crystal's valence edge, so with no shallow, hydrogen-like ones. HSE06 has only the charges that r²SCAN makes stable, or nearly so, in or near its gap, at the core or in the crystal. The core's are given only within the window in which the clean core stays neutral, as judged by the clean array's bands and by opening a bond to trap two carriers.", "r²SCAN": {"crystal's_gap": 1.81, "in_the_perfect_crystal": "none found", "window": [0.69, 1.05], "at_the_core": "none found", "binding_eV_with_the_Fermi_level_at_the_window's_ends": [0.38, 1.1]}, "HSE06": {"crystal's_gap": 2.09, "in_the_perfect_crystal": "none found", "window": [0.68, 1.34], "at_the_core": {"+1/−1": 0.76}, "binding_eV_with_the_Fermi_level_at_the_window's_ends": [-0.07, 1.09]}}, "by_place": {"about": "r²SCAN's binding at each unlike place that it relaxed, with the charge +1 there and in the perfect crystal.", "columns": ["x from the core's middle (Å)", "y", "the clean site's volume (% over the crystal's)", "nearest atoms", "binding (eV)"], "rows": [[-2.0, 5.0, 2.3, "4 As + 6 Al at 2.49–3.02 Å", -0.07], [-0.6, 1.5, 4.7, "4 As + 4 Al at 2.54–3.14 Å", -0.15], [-1.4, -4.9, -2.0, "4 As + 6 Al at 2.44–2.94 Å", -0.16], [-4.4, 1.5, 3.2, "4 As + 6 Al at 2.55–3.10 Å", -0.2], [-4.7, -1.9, 0.2, "5 As + 6 Al at 2.54–3.17 Å", -0.21], [2.9, 1.7, 1.9, "4 As + 5 Al at 2.43–3.00 Å", -0.23]]}, "structures_in_r²SCAN": {"about": "Of the main states. Atoms are given in Å from the guest, with z along the line, and at the core y normal to {111}. The crystal's nearest neighbours are 2.46 Å apart. An interstitial's clean site is the six nearest atoms of the clean cell. A Löwdin charge depends on its basis, and suits only a comparison of the two places.", "clean_core": {"period_ang": 8.03, "in_8.03_ang_of_line": {"rings_of_3_4_5_or_7_atoms": {"5": 3}, "atoms_without_their_four_usual_neighbours": {"As bonded to 3 Al and 1 As": 2}}, "shortest_and_longest_bonds_ang": {"Al–As": [2.41, 2.55], "As–As": [2.53, 2.53]}, "least_and_greatest_bond_angle_deg": [91, 125]}, "at_the_core": {"ang_from_the_core's_middle": 1.3, "side": "the extra half-plane's (compressed)", "clean_site's_Voronoi_volume_percent_over_the_crystal's": 3.0, "electron's_potential_energy_at_the_clean_site_over_the_far_atoms'_eV": -0.42, "nearest_atoms": "4 As + 4 Al at 2.57–3.15 Å", "host_atoms_that_moved_over_0.3_bonds": 2, "Lowdin_charge_e": 0.74, "moment_added_to_the_cell_muB": 0.0, "charge_correction_eV": 0.07, "atoms": ["Li 0.00 0.00 0.00", "As -0.54 0.37 -2.49", "As -0.39 0.40 2.54", "As 0.62 -2.73 0.08", "As 2.78 0.55 -0.24", "Al 1.69 1.39 1.84", "Al -0.50 -2.01 -2.02", "Al -0.48 -1.98 2.22", "Al 1.64 1.34 -2.34", "Al -2.54 1.35 -1.55", "Al 2.93 -1.92 -0.10", "As -3.71 0.54 0.47", "Al -2.55 1.37 2.51", "As 1.40 3.78 1.31", "As -2.79 -2.80 -1.71", "Al -3.87 -1.92 0.34"]}, "in_the_perfect_crystal": {"nearest_atoms": "4 As + 6 Al at 2.48–2.91 Å", "host_atoms_that_moved_over_0.3_bonds": 0, "Lowdin_charge_e": 0.75, "moment_added_to_the_cell_muB": 0.0, "charge_correction_eV": 0.07, "atoms": ["Li 0.00 0.00 0.00", "As 0.00 -2.48 0.00", "As -1.17 0.83 -2.03", "As 2.34 0.83 0.00", "As -1.17 0.83 2.03", "Al 2.37 -1.68 0.00", "Al -1.19 -1.68 -2.05", "Al 1.19 1.68 -2.05", "Al -1.19 -1.68 2.06", "Al 1.19 1.68 2.06", "Al -2.38 1.68 0.00"]}}, "run_times": ["r²SCAN relaxation of the host alone in the dipole's cell, with a search for lower electronic states, in our DFT code (576 atoms): 28 s on one H100.", "a search of a defect's sites and shapes, with the learned potential PET-MAD, 2 runs (576 atoms): 312 to 359 s each on 16 vCPUs (AMD EPYC 9755).", "r²SCAN relaxation of the defect in the dipole's cell, with a search for lower electronic states, in our DFT code, 22 runs (577 atoms): 28 to 134 s each on one H100.", "relaxations with a learned potential, and not DFT, 14 runs (577 atoms): 5 to 24 s each on one shared H100.", "r²SCAN relaxation of the host after the guest has left, in the dipole's cell, with a search for lower electronic states, in our DFT code, 6 runs (576 atoms): 38 to 52 s each on one H100.", "HSE06 single point of the defect in the dipole's cell, with a search for lower electronic states, in our DFT code, 4 runs (577 atoms): 50 to 54 s each on one H100.", "HSE06 single point of the host alone in the dipole's cell, with a search for lower electronic states, in our DFT code (576 atoms): 48 s on one H100.", "r²SCAN relaxation of carriers that the clean core traps, in the dipole's cell, with a search for lower electronic states, in our DFT code, 2 runs (576 atoms): 32 to 42 s each on one H100.", "HSE06 single point of carriers that the clean core traps, in the dipole's cell, with a search for lower electronic states, in our DFT code (576 atoms): 60 s on one H100.", "dielectric-dependent r²SCAN hybrid single point of the defect in the dipole's cell, with a search for lower electronic states, in our DFT code (577 atoms): 72 s on one H100.", "dielectric-dependent r²SCAN hybrid single point of the host alone in the dipole's cell, with a search for lower electronic states, in our DFT code (576 atoms): 67 s on one H100.", "r²SCAN relaxation of the host alone in the perfect supercell, with a search for lower electronic states, in our DFT code (576 atoms): 24 s on one H100.", "r²SCAN relaxation of the defect in the perfect supercell, with a search for lower electronic states, in our DFT code, 6 runs (577 atoms): 27 to 68 s each on one H100.", "HSE06 single point of the defect in the perfect supercell, with a search for lower electronic states, in our DFT code (577 atoms): 50 s on one H100.", "HSE06 single point of the host alone in the perfect supercell, with a search for lower electronic states, in our DFT code (576 atoms): 50 s on one H100.", "dielectric-dependent r²SCAN hybrid single point of the defect in the perfect supercell, with a search for lower electronic states, in our DFT code (577 atoms): 70 s on one H100.", "dielectric-dependent r²SCAN hybrid single point of the host alone in the perfect supercell, with a search for lower electronic states, in our DFT code (576 atoms): 72 s on one H100."]}